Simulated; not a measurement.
{"formula": "Hf6Co16Si7", "space_group": "Fm-3m", "property": "relaxed structure and formation energy", "method": {"name": "r²SCAN", "program": "dft", "known_error": "On magnetic metals in our tests, it missed measured formation enthalpies by 0.08 eV per atom and volumes by 2% on average. Its competing phases and elements may have used one too. Put on one zero, their energies agreed within 0.13 meV per atom in nine of ten, but about one magnetic run in fifty ended in another state."}, "notes": ["A learned potential took the relaxation's first steps, and DFT finished it. No distortion of lower symmetry was looked for, except any that an order of spins or orbitals brings, so the crystal may be unstable against one.", "The values with spin–orbit coupling rest on a further run, with no atom moved and the spins started along c. All the others leave it out.", "The hull is built from a list of measured and predicted phases of these elements, in the same method. Most of those were relaxed by a learned potential and then loosely by DFT, which in a few left the potential's cell as it was.", "In our tests the cohesive energies of 22 transition metals missed by 0.4 eV per atom on average, and a compound carries its elements' errors in proportion.", "The states at the Fermi level are averaged over about 0.1 eV.", "A label such as Co1 counts that element's sites, in the structure's order.", "The formation energy is relative to hcp Hf, ferromagnetic fcc Co (lower in r²SCAN than its usual form) and diamond Si.", "Our list of phases has no other structure of this formula, so none was compared.", "r²SCAN puts the magnetic metals Cr, Fe and Co too low in energy beside many of their compounds, so one that has been made can seem unstable, most of all where that element is among its competing phases. In our tests, the formation energies of CoSb, Co₂P, Zr₂Co, HfCo₂, FeGe, FeSi and Cr₃Si lay about 0.1 to 0.2 eV per atom above measured ones, but those of Pt's alloys with Cr or Fe (CrPt₃, FePt, FePt₃ and Fe₃Pt) lay about as far below.", "r²SCAN can give a metal moments that are too large, or that the real one lacks, and can choose the wrong order."], "structure": {"cell": {"a": 11.3}, "sites": [["Hf", "24e", 0.293, 0, 0], ["Co", "32f", 0.1197, 0.1197, 0.1197], ["Co", "32f", 0.3272, 0.3272, 0.3272], ["Si", "4a", 0, 0, 0], ["Si", "24d", 0, 0.25, 0.25]], "relaxed_in": "r²SCAN", "before_relaxation": {"source": "a calculated one from the Materials Project", "space_group": "Fm-3m", "cell": {"a": 11.287}, "sites": [["Hf", "24e", 0.293, 0, 0], ["Co", "32f", 0.1197, 0.1197, 0.1197], ["Co", "32f", 0.3273, 0.3273, 0.3273], ["Si", "4a", 0, 0, 0], ["Si", "24d", 0, 0.25, 0.25]]}}, "values": {"formation_energy_eV_per_atom": -0.606, "energy_above_hull_meV_per_atom": 0, "cohesive_energy_eV_per_atom": 5.66, "band_gap_eV": 0.0, "states_at_fermi_level_per_eV_per_atom": 0.39, "unenhanced_sommerfeld_coefficient_mJ_per_K2_per_mol_of_atoms": 0.91, "density_g_per_cm3": 10.17, "volume_Å3_per_atom": 12.44, "magnetic_order": "antiferromagnetic", "kind_of_order_is_decided_in_this_method": true, "net_moment_μB_per_formula_unit": 0.0, "formation_energy_with_spin_orbit_eV_per_atom": -0.608, "band_gap_with_spin_orbit_eV": 0.0, "states_at_fermi_level_with_spin_orbit_per_eV_per_atom": 0.39, "dimensions_of_bonding": 3, "is_polar": false, "nearest_neighbours_Å": {"Co–Si": 2.31, "Hf–Co": 2.74}, "neighbours": {"Hf": "8 Co (4 at 2.74 and 4 at 2.79 Å), 4 Si at 2.87 Å and 4 Hf at 3.31 Å", "Co1": "4 Si (1 at 2.34 and 3 at 2.48 Å), 6 Co (3 at 2.49 and 3 at 2.71 Å) and 3 Hf at 2.74 Å", "Co2": "3 Si at 2.31 Å, 6 Co (3 at 2.47 and 3 at 2.49 Å) and 3 Hf at 2.79 Å [icosahedron]", "Si1": "8 Co at 2.34 Å [cube]", "Si2": "8 Co (4 at 2.31 and 4 at 2.48 Å) and 4 Hf at 2.87 Å [icosahedron]"}, "shortest_distances_of_other_pairs_Å": {"Si–Si": 4.0}, "lowest_mixture_of_other_formulas": [{"formula": "HfCoSi", "space_group": "Pnma", "share_of_atoms": 0.414, "formation_energy_eV_per_atom": -0.804, "structure_is_from": "the Materials Project"}, {"formula": "Hf4Co7Si6", "space_group": "Im-3m", "share_of_atoms": 0.293, "formation_energy_eV_per_atom": -0.712, "structure_is_by_analogy": true}, {"formula": "Co", "share_of_atoms": 0.293}], "energy_above_that_mixture_meV_per_atom": -64}, "notes_on_the_results": {"notes": ["The relaxed crystal is itself among the listed phases, one from the Materials Project, and the Materials Project or the COD lists a sample in its space group."]}, "run_times": {"relaxation_and_ground_state": ["The learned potential PET-OMat, first guess at the structure, which DFT may not use (29 atoms): 15 s on 4 vCPUs (Intel Xeon).", "r²SCAN single point, 3 runs (29 atoms): from 31 s (5×5×5 k-mesh, light settings) to 37 s (3×3×3 k-mesh, spin-polarised) on 4 vCPUs (AMD EPYC), summing to 1.7 min.", "r²SCAN single point, 12 runs (spin-polarised): from 21 s (29 atoms, 128 k-points, light settings) to 1.7 min (29 atoms, 5×5×5 k-mesh, light settings) on 16 vCPUs (AMD EPYC), summing to 10 min.", "r²SCAN relaxation, 3 runs (29 atoms, 5×5×5 k-mesh, spin-polarised): from 31 s to 66 s (both of those: 5 steps) on 16 vCPUs (AMD EPYC), summing to 2.3 min.", "r²SCAN single point, 38 runs (spin-polarised, light settings): from 49 s to 13 min (both of those: 29 atoms, 5×5×5 k-mesh) on 16 vCPUs, summing to 2.3 h.", "r²SCAN single point, 5 runs (29 atoms, 5×5×5 k-mesh, spin-polarised, light settings): 7.3 to 15 min each on 32 vCPUs, summing to 61 min.", "r²SCAN single point, with its SCF unconverged, 3 runs (29 atoms, 5×5×5 k-mesh, spin-polarised, light settings): 11 to 21 min each on 16 vCPUs (AMD EPYC), summing to 45 min.", "r²SCAN single point with band energies (29 atoms, 7×7×7 k-mesh, bands at 47 k-points, spin-polarised): 94 s on 16 vCPUs (AMD EPYC).", "r²SCAN single point with density of states (29 atoms, 4×4×4 k-mesh, 8×8×8 k-mesh for the density of states, spin-polarised): 42 s on 16 vCPUs (AMD EPYC).", "r²SCAN+SOC single point with density of states (29 atoms, 4×4×4 k-mesh, 8×8×8 k-mesh for the density of states): 26 min on 16 vCPUs (AMD EPYC).", "Together these used 93 vCPU-hours."]}}